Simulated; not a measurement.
{"formula": "Ac3ZnFe2O9", "space_group": "P-3m1", "property": "relaxed structure and formation energy", "method": {"name": "r²SCAN+U (U = 2.5 eV on Fe)", "program": "dft", "known_error": "On oxides and halides with a U in our tests, it missed measured formation enthalpies by 0.03 eV per atom and volumes by 1% on average."}, "notes": ["A learned potential took the relaxation's first steps, and DFT finished it. No distortion of lower symmetry was looked for, except any that an order of spins or orbitals brings, so the crystal may be unstable against one.", "The values with spin–orbit coupling rest on a further run, with no atom moved and the spins started along c. All the others leave it out.", "The hull is built from a list of measured and predicted phases of these elements, in the same method. Most of those were relaxed by a learned potential and then loosely by DFT, which in a few left the potential's cell as it was.", "The energies of the metals with a U, and of O₂, F₂ and Cl₂, each have a shift that is fitted to measured formation enthalpies.", "The states at the Fermi level are averaged over about 0.1 eV.", "A label such as Ac1 counts that element's sites, in the structure's order.", "The formation energy is relative to hcp Zn, Fe's fitted energy, fcc Ac and O₂'s fitted energy.", "Our list of phases has no other structure of this formula, so none was compared.", "Actinium has no stable isotope, so this crystal is radioactive.", "r²SCAN+U can choose the wrong magnetic order, or give one to a crystal that really has none."], "caution": "Some of these results are doubtful; see the notes after them.", "structure": {"cell": {"a": 5.613, "c": 6.88}, "sites": [["Zn", "1a", 0, 0, 0], ["Fe", "2d", "1/3", "2/3", 0.3315], ["Ac", "1b", 0, 0, 0.5], ["Ac", "2d", "1/3", "2/3", 0.8377], ["O", "3f", 0.5, 0, 0.5], ["O", "6i", 0.1698, 0.8302, 0.1714]], "relaxed_in": "r²SCAN+U (U = 2.5 eV on Fe)", "before_relaxation": {"source": "a calculated one from the Alexandria database", "space_group": "P-3m1", "cell": {"a": 5.658, "c": 6.932}, "sites": [["Zn", "1a", 0, 0, 0], ["Fe", "2d", "1/3", "2/3", 0.3327], ["Ac", "1b", 0, 0, 0.5], ["Ac", "2d", "1/3", "2/3", 0.8381], ["O", "3f", 0.5, 0, 0.5], ["O", "6i", 0.1698, 0.8302, 0.1711]]}}, "values": {"formation_energy_eV_per_atom": -2.753, "energy_above_hull_meV_per_atom": 12, "band_gap_eV": 0.0, "states_at_fermi_level_per_eV_per_atom": 0.11, "unenhanced_sommerfeld_coefficient_mJ_per_K2_per_mol_of_atoms": 0.25, "density_g_per_cm3": 8.87, "volume_Å3_per_atom": 12.51, "magnetic_order": "ferromagnetic", "kind_of_order_is_decided_in_this_method": true, "net_moment_μB_per_formula_unit": 9.0, "formation_energy_with_spin_orbit_eV_per_atom": -2.747, "band_gap_with_spin_orbit_eV": 0.0, "states_at_fermi_level_with_spin_orbit_per_eV_per_atom": 0.11, "dimensions_of_bonding": 3, "is_polar": false, "nearest_neighbours_Å": {"Fe–O": 1.93, "Zn–O": 2.03, "Ac–O": 2.79}, "neighbours": {"Zn": "6 O at 2.03 Å [ZnO₆ octahedron]", "Fe": "6 O (3 at 1.93 and 3 at 1.99 Å) [FeO₆ octahedron]", "Ac1": "12 O (6 at 2.80 and 6 at 2.81 Å) [AcO₁₂ cuboctahedron]", "Ac2": "12 O (3 at 2.79, 6 at 2.81 and 3 at 2.83 Å) [AcO₁₂ cuboctahedron]", "O1": "2 Fe at 1.99 Å (180° apart) and 4 Ac (2 at 2.81 and 2 at 2.83 Å)", "O2": "1 Fe at 1.93 Å, 1 Zn at 2.03 Å (Fe–O–Zn 179°) and 4 Ac (1 at 2.79, 1 at 2.80 and 2 at 2.81 Å)"}, "shortest_distances_of_other_pairs_Å": {"Fe–Ac": 3.4, "Zn–Ac": 3.43, "Ac–Ac": 3.94, "Zn–Fe": 3.96, "Fe–Fe": 3.98}, "lowest_mixture_of_other_formulas": [{"formula": "AcFeO3", "space_group": "R-3c", "share_of_atoms": 0.667, "formation_energy_eV_per_atom": -2.849, "structure_is_by_analogy": true}, {"formula": "Ac2O2(O2)", "space_group": "C2/m", "share_of_atoms": 0.2, "formation_energy_eV_per_atom": -3.186, "structure_is_by_analogy": true}, {"formula": "ZnO", "space_group": "P6_3mc", "share_of_atoms": 0.133, "formation_energy_eV_per_atom": -1.71, "structure_is_from": "the Materials Project"}], "energy_above_that_mixture_meV_per_atom": 12}, "notes_on_the_results": {"notes": ["Through its 6 O, Zn shares faces with 8 Ac, and corners with 6 Fe. Through its 6 O, Fe shares faces with 8 Ac, and corners with 3 Zn and 3 Fe (Fe–O–Fe 180°). Through its 12 O, Ac1 shares faces with 2 Zn, 6 Fe and 6 Ac, and corners with 12 Ac. Through its 12 O, Ac2 shares faces with 3 Zn, 5 Fe and 6 Ac, and corners with 12 Ac.", "The Fe ions lie on a symmetry axis and, by a rough count from the net moment, may have their d level partly filled, and no run started from a Jahn–Teller distortion that alternates from ion to ion. So r²SCAN+U could have missed a gap that needs such a distortion, or an order of the orbitals or charges.", "Occupations of the d shells' natural orbitals, out of 1 for each spin, with U = 2.5 eV on Fe: Fe, majority 1.00 × 3, 0.94 × 2 and minority 0.29 × 2, 0.11 × 3.", "The electrons with a U may settle in several states, and this is the lowest that a search found in this cell.", "Its Fermi level lies about 0.7 eV below a gap of about 0.7 eV, with 1 hole between them for every 15 atoms.", "The crystal comes out as a metal with its U, which suits insulators: a U favours moments, and an order of charges or orbitals that would open a gap can be missed."]}, "run_times": {"relaxation_and_ground_state": ["The learned potential PET-OMat, first guess at the structure, which DFT may not use (15 atoms): 8 s on 4 vCPUs (AMD EPYC).", "r²SCAN+U single point, 8 runs (15 atoms): from 18 s (36 k-points, spin-polarised, light settings) to 61 s (144 k-points, spin-polarised, light settings) on 4 vCPUs (Intel Xeon), summing to 4.6 min.", "r²SCAN+U single point, 11 runs: from 21 s (15 atoms, 384 k-points, spin-polarised, light settings) to 9.5 min (60 atoms, 96 k-points, spin-polarised, light settings) on 16 vCPUs, summing to 17 min.", "r²SCAN+U search for the lowest filling of the orbitals, 2 runs (15 atoms, 18 k-points, spin-polarised, light settings): 14 to 15 s each on 4 vCPUs (Intel Xeon).", "r²SCAN+U relaxation, 2 runs (spin-polarised, 7 steps): 2.5 min (15 atoms, 288 k-points) and 4.1 min (30 atoms, 144 k-points) on 16 vCPUs (Intel Xeon).", "r²SCAN+U single point with band energies, 2 runs (15 atoms, 525 k-points, spin-polarised): 50 s (bands at 18 k-points) and 2.2 min (bands at 131 k-points) on 16 vCPUs (Intel Xeon).", "r²SCAN+U single point with density of states (15 atoms, 5×5×5 k-mesh, 10×10×10 k-mesh for the density of states, spin-polarised): 51 s on 16 vCPUs (Intel Xeon).", "r²SCAN+U+SOC single point with density of states (15 atoms, 5×5×5 k-mesh, 10×10×10 k-mesh for the density of states): 4.9 min on 16 vCPUs (Intel Xeon).", "Together these used 9.0 vCPU-hours."]}}